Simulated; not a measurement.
{"material": "amorphous SiO₂/largely crystalline HfO₂ with an oxide layer of Ce, at 10.9×10¹⁴ cations/cm²", "family": "thinner and thicker dipole layers between amorphous silica and largely crystalline hafnia", "design": {"dopant": "Ce", "codopant": null, "share": 50, "cations": 12}, "added_cations_1e14_per_cm2": {"Ce": 10.88}, "method": "Learned potentials made this structure. NEP89 quenched the two films, and PET-MAD relaxed them, and then, with every mass set to 25 u, melted the middle of the stack at 5000 K, held it at 3200 K for 4.5 ps, cooled it to 1400 K in 9 ps and then to 100 K, and relaxed it. r²SCAN at 500 eV (PAW, Γ point, dipole correction) then relaxed it for up to 12 steps, towards 0.12 eV/Å. Atoms tagged 0 stayed where the potentials put them, and those tagged 2 moved as one body. The undoped stacks' and crystalline oxides' values were calculated beforehand in the DFT code, with the same PAW files. A threshold shift is the vacuum step of a blank, which is the same stack with a layer of HfO₂, less this stack's. The blank's layer has as many cations as this one. What HSE06 adds to the blank is taken from a blank with eight. No cell was tested for whether bonds still join the silica to the hafnia.", "check_against_measurements": "At this dose the method failed its check. With La, Al and Y, mean shifts from the blank were 0.37 V off, where predicting no shift gives 0.29, though the three came out in the measured order. From the stack with no layer, which wasn't the check's zero, they were 0.20 V off. The measured values were interpolated or scaled from other doses, and the other elements and quantities are unchecked at this one. No measured shift was compared for Ce.", "limits": "There is no silicon channel, gate metal or fixed charge, and the layer was put at the interface by hand. The potentials have no explicit long-range electrostatics. PET-MAD's energies favour large dipoles more than r²SCAN's do, so it probably exaggerates differences between layers. The slab's free faces can set its gap. The melt's height is fixed by an assumed volume for each oxide, which the added thickness mostly repeats.", "note": "This is one small glass. Its step scatters from glass to glass by 0.6 to 1.2 V, depending on the layer, so only the mean of many is a prediction. A state's shares are as the DFT code divides it among the atoms, and another division would give other shares.", "zero_of_the_shifts": "The blank only adds HfO₂ to HfO₂, which should shift nothing, yet its vacuum step lies 0.41 ± 0.05 V from that of the stack with no layer, for an unknown cause. So the zero of these shifts is unsure by about that much, and those from the blank were mostly more negative than the measured ones.", "threshold_shift_of_all_cells_V": {"mean": -0.742, "standard_error": 0.063, "cells": 125, "mean_from_the_stack_with_no_layer": -0.341}, "r2SCAN": {"vacuum_step_hafnia_less_silica_eV": -0.673, "slab_gap_eV": 1.307, "highest_filled_state_shares": {"O": 0.95, "Si": 0.0, "Hf": 0.04, "Ce": 0.01}, "lowest_empty_state_shares": {"O": 0.05, "Si": 0.0, "Hf": 0.0, "Ce": 0.95}, "threshold_shift_V": -1.082, "largest_force_left_eV_per_angstrom": 0.129, "dopants": {"Ce": {"effective_coordination_number": 4.92, "oxygen_bond_angstrom": 2.222, "share_of_its_oxygens_on_Si": 0.4, "share_of_its_oxygens_on_Hf": 0.6}}, "Si_O_Si_bridges": 37, "oxygens_on_one_Si": 22, "O_O_bonds": 0}, "structure_from_the_learned_potentials": {"cell_angstrom": [10.5, 10.5, 31.0], "elements": "O O O O O O O O O Si O O Si Si O Si Si Si O O O O O O O Si O O O O O Si O O O O O O O O O O Si Si Si O Si O O O Si O O O Si Si O O Si Si Si O Si O Si Si O O Si O Si Si O Hf O O Hf Hf Hf O O Hf Hf O O O O Hf O O O O Hf Hf Hf Hf Hf O O O O Hf Hf O O O Hf O Hf O O O Hf Hf O O Hf O O Hf O Hf O O O Hf Hf O O O O O O Hf O O O O O O O O O O Ce O Ce Ce O Ce O O O O O Ce Ce O O O Ce Ce O O O O O O O O O O O Ce O O Ce O Ce Ce", "tags": "011011101101010001010010001001110010000111001101111111010001000001001111211122121221111211221111112221122222122211212222221212211111221222121111111111111111111111111111111111111111", "positions_angstrom": [[2.528, 2.356, 7.798], [4.156, 4.938, 12.835], [7.61, 9.828, 9.916], [9.384, 2.866, 5.525], [6.984, 3.733, 12.452], [4.323, 3.712, 18.539], [9.381, 2.739, 11.328], [5.701, 1.542, 8.183], [8.67, 0.1, 20.084], [9.31, 6.419, 13.49], [9.777, 0.232, 5.795], [8.544, 7.642, 14.263], [1.121, 2.605, 8.572], [7.81, 2.496, 11.76], [4.651, 5.591, 5.255], [5.046, 5.304, 8.409], [5.757, 1.38, 6.57], [9.226, 9.656, 9.828], [10.267, 6.33, 7.61], [7.894, 1.273, 12.81], [6.161, 8.542, 7.913], [0.676, 4.146, 8.415], [8.693, 5.542, 19.751], [8.3, 8.687, 6.243], [2.06, 7.514, 8.396], [2.782, 2.344, 6.179], [2.149, 6.376, 11.434], [6.246, 7.569, 5.47], [6.214, 5.723, 7.378], [5.112, 9.324, 10.189], [0.903, 1.534, 12.649], [8.656, 6.857, 10.538], [2.756, 3.814, 5.491], [6.211, 10.37, 6.096], [7.013, 2.158, 10.381], [10.495, 1.789, 7.73], [9.468, 9.701, 8.249], [2.093, 6.323, 6.086], [4.251, 1.66, 5.957], [1.494, 5.236, 15.242], [1.149, 2.168, 10.111], [9.622, 8.146, 10.351], [6.706, 8.83, 6.416], [8.045, 3.649, 6.111], [8.436, 1.999, 17.437], [9.996, 0.233, 10.719], [3.29, 5.213, 6.074], [0.317, 6.874, 13.275], [0.98, 10.455, 17.377], [4.703, 6.36, 9.606], [0.951, 0.991, 14.21], [5.477, 3.973, 9.331], [4.943, 4.192, 15.942], [8.482, 6.342, 12.05], [1.117, 7.121, 7.125], [6.934, 7.554, 14.617], [1.428, 1.684, 5.53], [7.371, 4.934, 5.283], [9.78, 4.975, 8.377], [0.107, 1.654, 11.252], [6.162, 5.963, 5.772], [6.855, 2.518, 6.135], [9.676, 9.382, 6.678], [8.59, 4.231, 7.551], [10.389, 1.69, 6.099], [6.475, 8.749, 9.505], [3.717, 4.89, 7.604], [0.492, 8.458, 6.433], [4.781, 4.838, 17.436], [9.114, 5.526, 9.743], [5.648, 2.361, 9.554], [4.24, 0.13, 10.902], [3.42, 8.974, 25.745], [2.619, 9.664, 16.518], [8.339, 8.037, 19.796], [6.346, 6.181, 13.988], [1.671, 2.573, 25.315], [1.672, 7.822, 25.312], [10.348, 4.146, 15.723], [6.923, 6.533, 25.681], [5.09, 0.348, 19.976], [3.42, 5.158, 24.214], [5.172, 7.821, 25.313], [3.661, 9.358, 18.177], [6.962, 5.477, 21.988], [10.301, 7.899, 17.997], [3.352, 7.891, 21.789], [10.425, 10.408, 24.214], [10.372, 5.396, 21.996], [9.763, 2.23, 18.354], [10.419, 3.724, 25.738], [5.17, 9.288, 23.925], [1.68, 1.41, 21.57], [4.987, 1.397, 21.685], [5.207, 6.86, 21.644], [6.897, 9.448, 20.328], [3.486, 4.127, 20.452], [3.368, 5.37, 22.11], [10.422, 6.534, 25.681], [3.423, 1.284, 25.687], [1.672, 4.037, 23.923], [4.322, 9.605, 13.816], [3.443, 9.276, 20.195], [8.674, 9.292, 23.921], [1.674, 1.311, 23.733], [8.675, 6.563, 23.727], [8.671, 2.571, 25.308], [10.422, 8.975, 25.739], [8.852, 1.339, 21.634], [6.919, 3.722, 25.734], [5.168, 1.309, 23.727], [6.923, 1.282, 25.678], [8.614, 6.775, 21.532], [1.67, 6.769, 21.519], [5.171, 6.56, 23.729], [3.372, 1.243, 17.08], [5.17, 2.572, 25.308], [8.671, 4.04, 23.92], [8.677, 1.312, 23.725], [10.421, 5.157, 24.213], [1.674, 6.559, 23.729], [6.922, 10.406, 24.212], [10.489, 0.122, 22.075], [3.422, 3.725, 25.74], [7.013, 2.284, 18.178], [6.92, 5.157, 24.212], [3.422, 10.407, 24.218], [8.318, 3.011, 20.677], [8.567, 3.102, 16.176], [2.181, 7.824, 15.82], [1.795, 0.168, 19.973], [6.892, 0.414, 22.006], [1.674, 9.286, 23.921], [8.673, 7.824, 25.309], [3.3, 2.61, 21.868], [3.421, 6.532, 25.684], [10.422, 1.283, 25.684], [5.169, 4.038, 23.918], [8.32, 0.551, 16.69], [6.922, 8.973, 25.738], [3.41, 0.062, 22.041], [5.44, 3.138, 20.936], [0.942, 4.145, 17.55], [10.407, 7.872, 21.455], [10.477, 9.259, 19.656], [1.787, 5.389, 19.996], [6.758, 4.207, 19.745], [5.451, 0.472, 17.57], [4.403, 1.613, 10.266], [2.907, 7.779, 10.324], [6.351, 5.312, 17.785], [7.114, 7.336, 10.131], [3.788, 7.939, 12.907], [10.112, 0.082, 14.378], [9.172, 4.964, 14.214], [5.651, 5.579, 11.888], [2.336, 6.411, 13.725], [3.622, 5.973, 17.434], [2.786, 9.968, 10.802], [1.867, 7.984, 19.726], [8.249, 6.999, 17.754], [6.672, 3.718, 14.893], [4.556, 9.809, 15.754], [4.797, 0.335, 12.399], [6.39, 1.699, 15.11], [7.011, 8.05, 21.916], [4.984, 5.582, 20.146], [6.675, 9.569, 18.28], [6.913, 7.661, 16.213], [9.61, 5.756, 16.799], [2.311, 0.07, 14.472], [6.32, 8.923, 13.946], [1.827, 2.802, 19.894], [8.03, 0.162, 14.603], [5.228, 8.274, 20.182], [0.81, 2.275, 15.261], [1.572, 6.402, 17.46], [0.032, 2.595, 21.724], [10.363, 4.033, 20.123], [1.554, 1.957, 17.771]]}, "structure_after_r2SCAN": {"cell_angstrom": [10.5, 10.5, 31.0], "elements": "O O O O O O O O O Si O O Si Si O Si Si Si O O O O O O O Si O O O O O Si O O O O O O O O O O Si Si Si O Si O O O Si O O O Si Si O O Si Si Si O Si O Si Si O O Si O Si Si O Hf O O Hf Hf Hf O O Hf Hf O O O O Hf O O O O Hf Hf Hf Hf Hf O O O O Hf Hf O O O Hf O Hf O O O Hf Hf O O Hf O O Hf O Hf O O O Hf Hf O O O O O O Hf O O O O O O O O O O Ce O Ce Ce O Ce O O O O O Ce Ce O O O Ce Ce O O O O O O O O O O O Ce O O Ce O Ce Ce", "tags": "011011101101010001010010001001110010000111001101111111010001000001001111211122121221111211221111112221122222122211212222221212211111221222121111111111111111111111111111111111111111", "positions_angstrom": [[2.528, 2.356, 7.798], [3.844, 4.706, 12.504], [7.591, 9.778, 9.933], [9.384, 2.866, 5.525], [6.84, 3.645, 12.332], [3.8, 2.987, 18.058], [9.383, 2.62, 11.379], [5.701, 1.542, 8.183], [8.523, -0.72, 19.835], [9.119, 5.988, 13.461], [9.777, 0.232, 5.795], [8.354, 7.014, 14.5], [1.121, 2.605, 8.572], [7.79, 2.456, 11.74], [4.651, 5.591, 5.255], [5.046, 5.304, 8.409], [5.757, 1.38, 6.57], [9.198, 9.577, 9.817], [10.267, 6.33, 7.61], [7.741, 1.398, 12.969], [6.161, 8.542, 7.913], [0.676, 4.146, 8.415], [8.501, 4.697, 19.473], [8.3, 8.687, 6.243], [2.06, 7.514, 8.396], [2.782, 2.344, 6.179], [1.869, 6.382, 11.31], [6.246, 7.569, 5.47], [6.214, 5.723, 7.378], [5.092, 9.301, 10.136], [0.978, 1.344, 12.548], [8.569, 6.778, 10.557], [2.756, 3.814, 5.491], [6.211, 10.37, 6.096], [7.081, 2.078, 10.323], [10.495, 1.789, 7.73], [9.468, 9.701, 8.249], [2.093, 6.323, 6.086], [4.251, 1.66, 5.957], [1.269, 4.67, 14.89], [1.142, 2.134, 10.096], [9.539, 8.07, 10.378], [6.706, 8.83, 6.416], [8.045, 3.649, 6.111], [8.401, 1.255, 17.116], [9.991, 0.145, 10.695], [3.29, 5.213, 6.074], [0.083, 6.54, 13.215], [0.978, 10.036, 17.009], [4.667, 6.336, 9.601], [0.96, 0.547, 13.983], [5.495, 3.958, 9.335], [4.643, 3.336, 15.516], [8.258, 6.233, 12.047], [1.117, 7.121, 7.125], [6.693, 7.087, 14.595], [1.428, 1.684, 5.53], [7.371, 4.934, 5.283], [9.78, 4.975, 8.377], [0.117, 1.557, 11.212], [6.162, 5.963, 5.772], [6.855, 2.518, 6.135], [9.676, 9.382, 6.678], [8.59, 4.231, 7.551], [10.389, 1.69, 6.099], [6.457, 8.708, 9.497], [3.717, 4.89, 7.604], [0.492, 8.458, 6.433], [4.506, 4.047, 17.014], [9.109, 5.48, 9.76], [5.682, 2.34, 9.56], [4.336, 0.09, 10.963], [3.264, 8.063, 25.462], [2.512, 9.021, 16.282], [8.232, 7.191, 19.606], [6.043, 5.789, 13.889], [1.515, 1.662, 25.032], [1.516, 6.912, 25.029], [10.192, 3.574, 15.465], [6.767, 5.622, 25.398], [4.956, -0.608, 19.703], [3.264, 4.248, 23.931], [5.016, 6.911, 25.03], [3.398, 8.403, 17.902], [6.789, 4.559, 21.694], [10.157, 7.2, 17.714], [3.206, 6.99, 21.505], [10.269, 9.498, 23.931], [10.206, 4.492, 21.713], [9.683, 1.647, 18.018], [10.263, 2.813, 25.455], [5.014, 8.378, 23.642], [1.538, 0.534, 21.297], [4.83, 0.515, 21.386], [5.052, 5.934, 21.358], [6.743, 8.568, 20.135], [3.327, 3.228, 20.153], [3.239, 4.47, 21.811], [10.266, 5.624, 25.398], [3.267, 0.373, 25.404], [1.516, 3.127, 23.64], [4.266, 9.251, 13.585], [3.305, 8.366, 19.926], [8.518, 8.382, 23.638], [1.518, 0.4, 23.45], [8.519, 5.653, 23.444], [8.515, 1.66, 25.025], [10.266, 8.065, 25.456], [8.695, 0.513, 21.372], [6.763, 2.811, 25.451], [5.012, 0.399, 23.444], [6.767, 0.372, 25.395], [8.456, 5.866, 21.284], [1.518, 5.857, 21.267], [5.015, 5.65, 23.446], [3.504, 0.429, 16.892], [5.014, 1.661, 25.025], [8.515, 3.13, 23.637], [8.521, 0.402, 23.442], [10.265, 4.247, 23.93], [1.518, 5.649, 23.446], [6.766, 9.495, 23.929], [10.325, -0.76, 21.78], [3.266, 2.814, 25.457], [6.954, 1.5, 17.822], [6.764, 4.247, 23.93], [3.266, 9.496, 23.935], [8.141, 2.159, 20.392], [8.479, 2.244, 15.742], [1.912, 7.229, 15.567], [1.646, -0.794, 19.781], [6.732, -0.458, 21.736], [1.518, 8.376, 23.638], [8.517, 6.914, 25.026], [3.164, 1.737, 21.615], [3.265, 5.622, 25.402], [10.266, 0.372, 25.401], [5.013, 3.128, 23.635], [8.358, -0.242, 16.444], [6.766, 8.063, 25.455], [3.293, -0.822, 21.759], [5.187, 2.118, 20.302], [0.847, 3.597, 17.245], [10.263, 6.974, 21.256], [10.315, 8.43, 19.555], [1.624, 4.503, 19.736], [6.631, 3.365, 19.386], [5.461, -0.414, 17.307], [4.473, 1.584, 10.34], [2.868, 7.753, 10.344], [6.105, 4.34, 17.34], [7.061, 7.28, 10.086], [3.849, 7.567, 12.64], [10.099, -0.347, 13.973], [9.047, 4.448, 13.96], [5.462, 5.447, 11.836], [2.126, 6.035, 13.534], [3.51, 5.322, 16.947], [2.874, 9.932, 11.033], [1.694, 7.055, 19.467], [8.056, 6.388, 17.483], [6.477, 2.861, 14.676], [4.426, 8.981, 15.488], [5.026, 0.162, 12.422], [6.209, 0.812, 15.086], [6.844, 7.144, 21.681], [4.84, 4.662, 19.821], [6.723, 8.716, 18.092], [6.459, 7.056, 16.167], [9.267, 4.951, 16.614], [2.305, -0.403, 14.203], [6.337, 8.484, 13.793], [1.701, 1.896, 19.589], [8.02, -0.327, 14.347], [5.108, 7.348, 19.892], [0.813, 1.744, 15.107], [1.477, 5.805, 17.301], [-0.112, 1.716, 21.408], [10.197, 3.182, 19.802], [1.7, 1.483, 17.367]]}, "run_times": ["melt and quench of 2 cells with the learned potential PET-MAD, 64 runs (180 atoms): 2,544 to 5,465 s each on 4 vCPUs (AMD EPYC, Intel Xeon).", "r²SCAN relaxation, 127 runs (180 atoms): 558 to 12,392 s each on 16 vCPUs (AMD EPYC, Intel Xeon).", "HSE06 single point, 4 runs (180 atoms): 775 to 987 s each on 16 vCPUs (AMD EPYC, Intel Xeon)."]}